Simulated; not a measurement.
{"material": "A free film of tetragonal (P4₂/nmc) Hf0.5Zr0.5O2 with (101) faces, 6 layers of cations thick, at its crystal's own lattice, with 2 × (H2O taken up) on each face of the cell, doped with 1 × (1 Ge for Hf) in the cell", "series": ["A free film of tetragonal (P4₂/nmc) Hf0.5Zr0.5O2 with (101) faces, 6 layers of cations thick, at its crystal's own lattice, with both faces ended alike, doped with 1 × (1 Ge for Hf) in the cell. What changes is the ending.", "A free film of a compound in the phase tetragonal (P4₂/nmc) with (101) faces, 6 layers of cations thick, at its crystal's own lattice, with 2 × (H2O taken up) on each face of the cell, doped with 1 × (1 Ge for the host's cation) in the cell. What changes is the compound.", "A free film of Hf0.5Zr0.5O2, 6 layers of cations thick, with 4 in each, at its crystal's own lattice, with 2 × (H2O taken up) on each face of the cell, doped with 1 × (1 Ge for Hf) in the cell. What changes is the phase and its face.", "A free film of tetragonal (P4₂/nmc) Hf0.5Zr0.5O2 with (101) faces, 6 layers of cations thick, at its crystal's own lattice, with 2 × (H2O taken up) on each face of the cell, doped with 1 × (a dopant's neutral group) in the cell. What changes is the dopant."], "method": "Plane-wave PAW DFT in VASP 6.6.1, with static nuclei and a 600 eV cutoff, on a neutral periodic film of Zr12Hf11GeO52H8 with 14 Å of vacuum and a dipole correction. It was cut from the crystal's r²SCAN+rVV10 structure (indexed on a cell of 3.580, 3.580 and 5.181 Å at 90.0°, 90.0° and 90.0°), with a face of 7.159 × 7.243 Å at 60.4°. Hf and Zr fill alternate planes, which cross the film. Energies are on a 1×2 k-mesh that is shifted off Γ. Levels are on a 2×2 one with Γ, which can miss a band's edge, and so are HSE06's energies, as differences from r²SCAN+rVV10's. One-shot HSE06 is HSE06's energy and levels on r²SCAN+rVV10's orbitals, without self-consistency. There is no vibrational energy, substrate or electrode. The cell has 24 cation sites, 4 in each layer, so the dopants aren't dilute. At each depth the learned potential PET-MAD, with an electrostatic term of ours, searched their sites and surroundings, from the undoped film's r²SCAN+rVV10 structure. The dopants stay in the named layers of cations, or for an anion beside them, and anything that only balances their charge may lie about a layer further. The middle is only 2 layers under a face's, so it isn't the bulk. It is both central layers, which dopants may share, so the sign of the vacuum's step there can depend on which the search took. The faces' water and hydroxyls start as in the undoped film. Their protons may move, and their O may be replaced or taken, but they weren't otherwise searched again. A vacancy is the undoped film's site that ends empty, so one at an adsorbed water's or hydroxyl's place means that this has filled the vacancy in the lattice. A dopant may also take a Zr's place, and that Zr then takes a nearby Hf's in its layer. r²SCAN+rVV10 relaxed the lowest few, with every atom free and steps from PET-MAD, and the other functionals' values are single points on the lowest that keeps the phase, or failing that the lowest. For the solution energy the undoped film takes up 1 cation of rutile GeO2 and gives off 1 cation of monoclinic HfO2. By our own mark, a doped film keeps its phase if the bonds of the half of its cations that lie furthest from the dopants are, as vectors, within 0.16 Å of the undoped film's on average.", "known_errors": ["r²SCAN+rVV10's segregation energies, against 4 estimated from annealed surfaces (Y in ZrO2 and Al2O3, Ca in MgO and Mg in Al2O3): 143% off on average (our mark is 50%), and 3 are too large in size; 4 of 4 have the right sign. This missed our marks. Their trends across dopants, and the solution energies, are unchecked.", "The crystals' ionisation energies in HSE06, one-shot or self-consistent, against 9 from photoemission on oxides and GaN: 7% off on average (our mark is 10%), and 3 are too large in size; the changes between them are 71% off (mark 50%), and 24 of 27 go the right way. This missed our marks.", "A search with twice the effort, from another seed, found a lower form, by over 0.05 eV a cell, in 3 of 35 of the dopants' depths that keep their phase. The largest gain was 1.05 eV a cell, or 70% of their mean solution energy.", "With hydrogen on the faces, the levels depend on which of several nearly tied arrangements is lowest. In 33 of our first 94 watered films with several forms, those within 0.1 eV of each other differed by over 0.5 eV in the vacuum's step, and by up to 1.9 eV, or 30% of an ionisation energy.", "In PBEsol, Quantum ESPRESSO's energies for each area differ from VASP's by 1.1% on average, in 82 of our bare films.", "On average over the 306 of our bare Hf0.5Zr0.5O2 films that had both, one-shot HSE06 differs from self-consistent HSE06 by 0.2% in the energy for each area, +0.05 eV (+0.6%) in the ionisation energy and +0.13 eV (+2.4%) in the gap.", "A dopant's own empty level may be further off. One-shot gaps are wider than self-consistent ones by 10% in TiO2, 32% in CeO2, and within 5% of them in our other compounds that had both.", "A doped film often has several nearly tied forms, and which is lowest can change the vacuum's step by 1 eV, or as much as its whole size."], "thickness_at_the_crystal's_density_nm": 1.77, "segregation_energy_eV_per_Ge": {"about": "The film's energy with the dopants there, over that with them in its middle.", "in the top layer": {"r²SCAN+rVV10": -0.345, "r²SCAN": -0.393, "PBEsol": -0.178, "LDA": 0.032, "one-shot HSE06": -0.305, "methods_agree_on_the_sign": "no"}, "in the second layer": {"r²SCAN+rVV10": -0.266, "r²SCAN": -0.281, "PBEsol": -0.214, "LDA": -0.172, "one-shot HSE06": -0.281, "methods_agree_on_the_sign": "yes"}}, "about_the_edges": "Against the vacuum beside each face. The film's own edges are its last filled and first empty levels, wherever in the film they lie.", "the_undoped_film's_own_edges_eV": {"r²SCAN+rVV10": {"top": {"ionisation_energy": 6.91, "electron_affinity": 2.35}, "bottom": {"ionisation_energy": 6.61, "electron_affinity": 2.05}, "gap": 4.56}, "one-shot HSE06": {"top": {"ionisation_energy": 7.68, "electron_affinity": 1.84}, "bottom": {"ionisation_energy": 7.38, "electron_affinity": 1.54}, "gap": 5.84}}, "about_the_sites": "Coordinations are Hoppe's effective ones, with their weighted bond lengths, and charges are Bader's.", "with_the_dopants": {"in the top layer": {"search": "PET-MAD relaxed 353 starts, of which 78 left the phase, and r²SCAN+rVV10 relaxed 4. Of PET-MAD's starts, 5 came from the forms that like dopants or hosts take. The others ended +0.07, +0.09 and +0.18 eV from this one.", "r²SCAN+rVV10_change_in_the_bonds_far_from_them_A": 0.02, "that_change_in_each_layer_from_the_top_A": [0.65, 0.25, 0.08, 0.03, 0.01, 0.01], "solution_energy_eV_per_Ge": {"r²SCAN+rVV10": -0.101, "r²SCAN": -0.158, "PBEsol": -0.062, "LDA": 0.172, "one-shot HSE06": -0.079, "methods_agree_on_the_sign": "no"}, "change_from_the_undoped_film_in_the_top's_vacuum_over_the_bottom's_eV": {"r²SCAN+rVV10": -0.03, "r²SCAN": -0.02, "PBEsol": -0.01, "LDA": 0.0}, "the_film's_own_edges_eV": {"r²SCAN+rVV10": {"top": {"ionisation_energy": 7.07, "electron_affinity": 2.33}, "bottom": {"ionisation_energy": 6.8, "electron_affinity": 2.05}, "gap": 4.74}, "one-shot HSE06": {"top": {"ionisation_energy": 7.91, "electron_affinity": 1.82}, "bottom": {"ionisation_energy": 7.63, "electron_affinity": 1.54}, "gap": 6.09}}, "r²SCAN+rVV10_sites": [{"what": "Ge", "depth_under_the_top_layer_A": 0.29, "coordination": 5.6, "bond_A": 1.901, "bader_charge_e": 2.51}]}, "in the second layer": {"search": "PET-MAD relaxed 354 starts, of which 7 left the phase, and r²SCAN+rVV10 relaxed 3. Of PET-MAD's starts, 6 came from the forms that like dopants or hosts take. The others ended +0.05 and +0.21 eV from this one.", "r²SCAN+rVV10_change_in_the_bonds_far_from_them_A": 0.02, "that_change_in_each_layer_from_the_top_A": [0.16, 0.23, 0.13, 0.05, 0.01, 0.01], "solution_energy_eV_per_Ge": {"r²SCAN+rVV10": -0.022, "r²SCAN": -0.046, "PBEsol": -0.099, "LDA": -0.032, "one-shot HSE06": -0.055, "methods_agree_on_the_sign": "too close to tell"}, "change_from_the_undoped_film_in_the_top's_vacuum_over_the_bottom's_eV": {"r²SCAN+rVV10": -0.05, "r²SCAN": -0.05, "PBEsol": -0.04, "LDA": -0.04}, "the_film's_own_edges_eV": {"r²SCAN+rVV10": {"top": {"ionisation_energy": 7.08, "electron_affinity": 2.43}, "bottom": {"ionisation_energy": 6.83, "electron_affinity": 2.18}, "gap": 4.65}, "one-shot HSE06": {"top": {"ionisation_energy": 7.86, "electron_affinity": 1.91}, "bottom": {"ionisation_energy": 7.61, "electron_affinity": 1.66}, "gap": 5.95}}, "r²SCAN+rVV10_sites": [{"what": "Ge", "depth_under_the_top_layer_A": 2.96, "coordination": 4.0, "bond_A": 1.799, "bader_charge_e": 2.46}]}, "in the middle": {"search": "PET-MAD relaxed 178 starts, of which 1 left the phase, and r²SCAN+rVV10 relaxed 3. Of PET-MAD's starts, 4 came from the forms that like dopants or hosts take. The others ended +0.02 and +0.09 eV from this one.", "r²SCAN+rVV10_change_in_the_bonds_far_from_them_A": 0.06, "that_change_in_each_layer_from_the_top_A": [0.06, 0.15, 0.23, 0.14, 0.06, 0.07], "solution_energy_eV_per_Ge": {"r²SCAN+rVV10": 0.244, "r²SCAN": 0.235, "PBEsol": 0.115, "LDA": 0.14, "one-shot HSE06": 0.226, "methods_agree_on_the_sign": "yes"}, "change_from_the_undoped_film_in_the_top's_vacuum_over_the_bottom's_eV": {"r²SCAN+rVV10": -0.09, "r²SCAN": -0.09, "PBEsol": -0.08, "LDA": -0.08}, "the_film's_own_edges_eV": {"r²SCAN+rVV10": {"top": {"ionisation_energy": 6.89, "electron_affinity": 2.46}, "bottom": {"ionisation_energy": 6.68, "electron_affinity": 2.25}, "gap": 4.43}, "one-shot HSE06": {"top": {"ionisation_energy": 7.66, "electron_affinity": 1.94}, "bottom": {"ionisation_energy": 7.45, "electron_affinity": 1.73}, "gap": 5.72}}, "r²SCAN+rVV10_sites": [{"what": "Ge", "depth_under_the_top_layer_A": 5.85, "coordination": 4.0, "bond_A": 1.809, "bader_charge_e": 2.46}]}}, "r²SCAN+rVV10_structure_with_the_dopants_in_the_top_layer": {"cell_A": [[7.159, 0.0, 0.0], [3.58, 6.297, 0.0], [0.0, 0.0, 34.3]], "fractional_positions": {"H": "0.4146 0.1706 0.7965; 0.9842 0.0319 0.7706; 0.6499 0.3103 0.7589; 0.0398 0.3104 0.7589; 0.4942 0.0108 0.2221; 0.9937 0.0106 0.2221; 0.5656 0.3687 0.2035; 0.0662 0.3689 0.2035", "O": "0.4725 0.0549 0.7782; 0.9184 0.1634 0.7563; 0.5052 0.3850 0.7472; 0.1099 0.3850 0.7472; 0.6163 0.7674 0.7246; 0.1069 0.7864 0.7228; 0.7379 0.0256 0.6963; 0.2366 0.0257 0.6962; 0.8079 0.3843 0.6896; 0.2918 0.4165 0.6853; 0.9093 0.6473 0.6522; 0.4435 0.6473 0.6522; 0.9691 0.0618 0.6442; 0.4607 0.0787 0.6377; 0.0915 0.3049 0.6091; 0.6038 0.3049 0.6091; 0.1382 0.7236 0.6005; 0.6370 0.7263 0.5984; 0.2655 0.9604 0.5649; 0.7742 0.9604 0.5648; 0.3059 0.3884 0.5567; 0.8034 0.3934 0.5546; 0.4366 0.6219 0.5220; 0.9417 0.6218 0.5220; 0.4766 0.0469 0.5131; 0.9769 0.0463 0.5127; 0.6091 0.2796 0.4785; 0.1113 0.2796 0.4785; 0.6451 0.7099 0.4700; 0.1438 0.7126 0.4688; 0.7778 0.9421 0.4356; 0.2802 0.9422 0.4356; 0.8169 0.3661 0.4267; 0.3169 0.3662 0.4265; 0.9489 0.6011 0.3921; 0.4500 0.6011 0.3921; 0.9856 0.0288 0.3829; 0.4851 0.0298 0.3825; 0.1193 0.2604 0.3498; 0.6203 0.2605 0.3497; 0.1591 0.6817 0.3401; 0.6592 0.6816 0.3401; 0.7901 0.9205 0.3045; 0.2895 0.9206 0.3045; 0.3291 0.3415 0.2938; 0.8291 0.3418 0.2935; 0.4608 0.5777 0.2617; 0.9612 0.5778 0.2617; 0.5095 0.9810 0.2498; 0.0096 0.9811 0.2497; 0.6356 0.2292 0.2148; 0.1362 0.2293 0.2147", "Hf": "0.4313 0.1375 0.7227; 0.7806 0.4389 0.6283; 0.2879 0.4244 0.6264; 0.1232 0.7537 0.5406; 0.6255 0.7492 0.5388; 0.4640 0.0722 0.4535; 0.9652 0.0696 0.4532; 0.8068 0.3864 0.3676; 0.3073 0.3855 0.3673; 0.1524 0.6948 0.2820; 0.6527 0.6943 0.2820", "Zr": "0.9332 0.6366 0.7106; 0.4305 0.6364 0.7106; 0.2834 0.9412 0.6242; 0.7755 0.9411 0.6242; 0.6217 0.2579 0.5382; 0.1206 0.2579 0.5382; 0.9619 0.5771 0.4518; 0.4611 0.5771 0.4518; 0.8008 0.8984 0.3646; 0.3008 0.8985 0.3645; 0.6425 0.2148 0.2732; 0.1425 0.2147 0.2731", "Ge": "0.9529 0.0944 0.7034"}}, "run_times": ["a crystal's r²SCAN+rVV10 relaxation in VASP, with steps from PET-MAD, 2 runs (12 atoms): 246 to 473 s each on 16 vCPUs (AMD EPYC).", "a search of the faces with the learned potential PET-MAD, 4 runs (72 to 84 atoms): 333 to 1,520 s each on 16 vCPUs (AMD EPYC).", "a film's r²SCAN+rVV10 relaxation in VASP, with steps from PET-MAD, 22 runs (72 to 84 atoms): 951 to 3,015 s each on 16 vCPUs (AMD EPYC, Intel Xeon).", "a search of the dopants' sites with the learned potential PET-MAD, 10 runs (84 atoms): 160 to 766 s each on 32 vCPUs (AMD EPYC, Intel Xeon).", "a search of the dopants' sites with the learned potential PET-MAD, 7 runs (84 atoms): 34 to 128 s each on 8 vCPUs (AMD EPYC, Intel Xeon).", "a film's single points in VASP, in r²SCAN+rVV10, r²SCAN, PBEsol and the LDA, with Bader's charges by critic2, 4 runs (84 atoms): 1,647 to 2,078 s each on 16 vCPUs (AMD EPYC, Intel Xeon).", "a film's one-shot HSE06 single point in VASP, after one in r²SCAN+rVV10, 4 runs (84 atoms): 1,473 to 1,626 s each on 32 vCPUs (AMD EPYC, Intel Xeon).", "a crystal's single points in VASP, in r²SCAN+rVV10, r²SCAN, PBEsol and the LDA, with Bader's charges by critic2, 2 runs (6 to 12 atoms): 253 to 261 s each on 8 vCPUs (AMD EPYC).", "a crystal's one-shot HSE06 single point in VASP, after one in r²SCAN+rVV10, 3 runs (6 to 12 atoms): 135 to 313 s each on 8 vCPUs (AMD EPYC).", "a crystal's r²SCAN+rVV10 relaxation in VASP, with steps from PET-MAD (6 atoms): 334 s on 8 vCPUs (AMD EPYC).", "a crystal's single points in VASP, in r²SCAN+rVV10, r²SCAN, PBEsol and the LDA, with Bader's charges by critic2 (12 atoms): 176 s on 16 vCPUs (AMD EPYC)."]}